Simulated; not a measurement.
{"formula": "K2UOs3O12", "space_group": "C2", "property": "electric field gradients and quadrupole couplings", "method": {"name": "r²SCAN", "program": "dft", "known_error": "These runs use the DFT code's usual PAW data, as the ground state did."}, "notes": ["The gradients are for atoms at rest. Vzz is the tensor's principal value of largest size. A coupling is the size of eQVzz/h, for the isotope's tabulated quadrupole moment Q (Stone, IAEA, INDC(NDS)-0833, 2021). A site's number counts its element's sites in the structure's order.", "Spin–orbit coupling is left out, which can move the gradients at and beside U and Os. In our tests it moved some heavy elements' by next to nothing, and Bi's in Bi₂Se₃ by over half.", "The gradients are those of the magnetic state, whose order, uneven filling of the orbitals or slight distortion can give a site a gradient or an asymmetry that the structure's symmetry forbids. Where it makes a site's atoms differ, the largest is given. An NQR line leaves out the hyperfine field of that order, which would split it.", "The gradient at Os depends on how its open d shell is filled, which spin–orbit coupling, left out here, can change. In our tests on four salts of Fe with nearly degenerate d orbitals, the splittings were mostly 1.6 to 3 times too large.", "The remaining notes are on the crystal's structure and ground state.", "Without a U, r²SCAN can turn an insulating oxide or halide with moments into a metal.", "The magnetic orders were compared without spin–orbit coupling, which is strong on Os, and can change which is lowest.", "r²SCAN can give a metal moments that are too large, or that the real one lacks, and can choose the wrong order."], "caution": "Some of these results are doubtful; see the notes after them.", "structure": {"cell": {"a": 12.41, "b": 7.213, "c": 7.464, "beta": 123.92}, "sites": [["K", "4c", 0.1233, 0, 0.8576], ["U", "2a", 0, 0.4286, 0], ["Os", "2b", 0, 0.4225, 0.5], ["Os", "4c", 0.2497, 0.1736, 0.4998], ["O", "4c", 0.0766, 0.4159, 0.8106], ["O", "4c", 0.114, 0.2223, 0.5407], ["O", "4c", 0.1177, 0.6026, 0.5333], ["O", "4c", 0.1292, 0.2176, 0.1897], ["O", "4c", 0.1347, 0.6298, 0.1886], ["O", "4c", 0.195, 0.9216, 0.4616]], "relaxed_in": "r²SCAN", "starting_structure": "a calculated one from the Alexandria database"}, "values": {"sites": {"K": {"Vzz_1e21_V_per_m2": -0.97, "asymmetry": 0.66, "isotope": "39K", "quadrupole_coupling_size_MHz": 1.42, "highest_NQR_line_MHz": 0.758}, "U": {"Vzz_1e21_V_per_m2": null}, "Os1": {"Vzz_1e21_V_per_m2": 15.0, "asymmetry": 0.57, "Vzz_axis": "towards a neighbouring O", "isotope": "189Os", "quadrupole_coupling_size_MHz": 312, "highest_NQR_line_MHz": 164}, "Os2": {"Vzz_1e21_V_per_m2": 15.2, "asymmetry": 0.63, "Vzz_axis": "at 89° to its shortest bond (to O)", "isotope": "189Os", "quadrupole_coupling_size_MHz": 315, "highest_NQR_line_MHz": 168}, "O1": {"Vzz_1e21_V_per_m2": 5.95, "asymmetry": 0.13, "isotope": "17O", "quadrupole_coupling_size_MHz": 3.69, "highest_NQR_line_MHz": 1.1}, "O2": {"Vzz_1e21_V_per_m2": 7.02, "asymmetry": 0.64, "isotope": "17O", "quadrupole_coupling_size_MHz": 4.35, "highest_NQR_line_MHz": 1.22}, "O3": {"Vzz_1e21_V_per_m2": 4.76, "asymmetry": 0.74, "isotope": "17O", "quadrupole_coupling_size_MHz": 2.95, "highest_NQR_line_MHz": 0.813}, "O4": {"Vzz_1e21_V_per_m2": 6.2, "asymmetry": 0.18, "isotope": "17O", "quadrupole_coupling_size_MHz": 3.84, "highest_NQR_line_MHz": 1.14}, "O5": {"Vzz_1e21_V_per_m2": 6.12, "asymmetry": 0.24, "isotope": "17O", "quadrupole_coupling_size_MHz": 3.79, "highest_NQR_line_MHz": 1.12}, "O6": {"Vzz_1e21_V_per_m2": 6.38, "asymmetry": 0.43, "isotope": "17O", "quadrupole_coupling_size_MHz": 3.95, "highest_NQR_line_MHz": 1.14}}}, "ground_state": {"method": "r²SCAN", "program": "dft", "energy_above_hull_meV_per_atom": 23, "magnetic_order": "antiferromagnetic"}, "notes_on_the_results": {"notes": ["In 10²¹ V/m², Vzz comes out as +15.9 (asymmetry 0.04) at U. That isn't given as a value, since the f shell may be partly filled, and this calculation can't be relied on for which of its orbitals are filled.", "By Löwdin's projections in the DFT code, Os1's d orbitals hold 5.72 electrons, and dxy + dx²−y² − (dxz + dyz)/2 − dz² is +0.02, with z along the axis of Vzz; Os2's d orbitals hold 5.71 electrons, and dxy + dx²−y² − (dxz + dyz)/2 − dz² is −0.02, with z along the axis of Vzz. These counts move charge from anions to cations, so they compare only between sites with like neighbours, and to about 0.03 electron. A positive imbalance makes Vzz more positive, but uneven p orbitals, which aren't counted, often outweigh it.", "At K, O1, O2, O3, O4, O5 and O6, a coarser mesh of k-points may change the gradient by up to a quarter, or by 0.04 × 10²¹ V/m² where it is small.", "We haven't compared a gradient at Os1 and Os2 with measurement, so the known error doesn't cover it.", "The remaining notes are on the crystal's structure and ground state.", "The crystal's relaxation began in space group R-3m with 18 atoms in the primitive cell, and didn't keep that symmetry."]}, "run_times": {"this_property": ["r²SCAN single point with electric field gradients (36 atoms, 200 k-points, spin-polarised): 2.2 min on 16 vCPUs (Intel Xeon).", "r²SCAN single point with electric field gradients on a coarser k-mesh as a check (36 atoms, 96 k-points, spin-polarised): 1.7 min on 16 vCPUs (Intel Xeon).", "r²SCAN single point (36 atoms, 168 k-points, spin-polarised): 4.2 min on 16 vCPUs (Intel Xeon).", "Together these used 2.2 vCPU-hours."]}}